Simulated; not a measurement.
{"formula": "Ba2B2O5", "space_group": "P2_1/c", "property": "relaxed structure and formation energy", "method": {"name": "r²SCAN", "program": "dft", "known_error": "On oxides and halides in our tests, it missed measured formation enthalpies by 0.07 eV per atom and volumes by 1% on average. Its competing phases and elements may have used any of our builds. Put on one zero, their energies agreed within 0.13 meV per atom in nine of ten, but about one magnetic run in fifty ended in another state."}, "notes": ["A learned potential took the relaxation's first steps, and DFT finished it. No distortion of lower symmetry was looked for, except any that an order of spins or orbitals brings, so the crystal may be unstable against one.", "The hull is built from a list of measured and predicted phases of these elements, in the same method. Most of those were relaxed by a learned potential and then loosely by DFT, which in a few left the potential's cell as it was.", "A label such as Ba1 counts that element's sites, in the structure's order.", "The formation energy is relative to bcc Ba, α-rhombohedral B and O₂ molecules.", "The relaxed crystal is itself among the listed phases, one from the Materials Project.", "The gap in r²SCAN is typically 20 to 30% too narrow, by our tests."], "values": {"formation_energy_eV_per_atom": -2.968, "energy_above_hull_meV_per_atom": 11, "cohesive_energy_eV_per_atom": 6.37, "band_gap_eV": 4.59, "gap_is_direct": false, "least_direct_gap_eV": 4.68, "density_g_per_cm3": 4.43, "volume_Å3_per_atom": 15.67, "magnetic_order": "none", "dimensions_of_bonding": 3, "is_polar": false, "nearest_neighbours_Å": {"B–O": 1.35, "Ba–O": 2.61}, "neighbours": {"Ba1": "6 O at 2.61 to 2.81 Å [1 more O at 3.44 Å]", "Ba2": "8 O at 2.63 to 3.06 Å", "B1 and B2": "3 O at 1.35 to 1.44 Å", "O1, O2, O3 and O5": "1 B at 1.35 to 1.36 Å and 3 Ba at 2.61 to 2.91 Å", "O4": "2 B at 1.43 and 1.44 Å (137° apart) and 2 Ba at 2.81 and 3.06 Å"}, "shortest_distances_of_other_pairs_Å": {"Ba–B": 3.09, "Ba–Ba": 3.75}, "lowest_mixture_of_other_formulas": [{"formula": "Ba3(BO3)2", "space_group": "C2/c", "share_of_atoms": 0.611, "formation_energy_eV_per_atom": -3.026, "structure_is_from": "our own calculations"}, {"formula": "BaB2O4", "space_group": "P2_1/c", "share_of_atoms": 0.389, "formation_energy_eV_per_atom": -2.903, "structure_is_from": "our own calculations"}], "energy_above_that_mixture_meV_per_atom": 11}, "structure": {"cell": {"a": 10.316, "b": 4.36, "c": 12.827, "beta": 102.1}, "sites": [["Ba", "4e", 0.0733, 0.2242, 0.1583], ["Ba", "4e", 0.4108, 0.7047, 0.112], ["B", "4e", 0.2076, 0.1944, 0.4391], ["B", "4e", 0.3153, 0.6994, 0.8225], ["O", "4e", 0.0835, 0.2165, 0.3788], ["O", "4e", 0.2111, 0.7374, 0.2422], ["O", "4e", 0.2481, 0.1831, 0.0381], ["O", "4e", 0.3084, 0.0165, 0.4053], ["O", "4e", 0.4399, 0.6889, 0.3282]], "relaxed_in": "r²SCAN", "before_relaxation": {"source": "a calculated one from the Materials Project", "space_group": "P2_1/c", "cell": {"a": 10.367, "b": 4.383, "c": 12.838, "beta": 102.09}, "sites": [["Ba", "4e", 0.0739, 0.2222, 0.1576], ["Ba", "4e", 0.4113, 0.7023, 0.1111], ["B", "4e", 0.208, 0.1955, 0.4375], ["B", "4e", 0.3156, 0.7014, 0.8221], ["O", "4e", 0.084, 0.2148, 0.3777], ["O", "4e", 0.2123, 0.7342, 0.2416], ["O", "4e", 0.2486, 0.1796, 0.036], ["O", "4e", 0.3083, 0.0177, 0.4038], ["O", "4e", 0.4397, 0.6859, 0.3292]]}}, "notes_on_the_results": {"notes": ["Through its 6 O, Ba1 shares edges with 6 Ba, and corners with 6 B. Through its 8 O, Ba2 shares edges with 7 Ba and 3 B, and corners with 4 B. Through its 3 O, B1 shares an edge with 1 Ba, and corners with 6 Ba and 1 B (B–O–B 137°). Through its 3 O, B2 shares edges with 2 Ba, and corners with 4 Ba and 1 B (B–O–B 137°).", "Another structure of this formula, one from the Materials Project in space group P2_1/c too but with its atoms arranged differently, lies 6 meV per atom below the crystal. That structure has a formation energy of −2.974 eV per atom and 15.9 Å³ per atom, and is listed with 36 atoms in its primitive cell. On its own mesh of k-points, that structure's gap is 4.6 eV in r²SCAN.", "The BaB₂O₄ in the mixture lies 8 meV per atom below a measured form, which is in space group R3c (COD 2015570).", "No moments survive from a start with parallel spins.", "The band gap is indirect, from the zone-boundary point k = (0.5, 0, 0) to Γ. The least direct gap lies at Γ. Here k is in the reciprocal axes of the conventional cell."]}, "run_times": {"relaxation_and_ground_state": ["The learned potential PET-MAD, first guess at the structure, which DFT may not use (36 atoms): 13 s on 4 vCPUs (Intel Xeon).", "r²SCAN single point, 2 runs (36 atoms): 8 s (18 k-points, spin-polarised) and 14 s (72 k-points) on 16 vCPUs (AMD EPYC).", "r²SCAN relaxation (36 atoms, 18 k-points, 7 steps): 12 s on 16 vCPUs (AMD EPYC).", "r²SCAN single point with band energies, 3 runs (36 atoms, 18 k-points): from 9 s (bands at 20 k-points) to 20 s (bands at 54 k-points) on 16 vCPUs, summing to 38 s.", "Together these used 20 vCPU-minutes."]}}